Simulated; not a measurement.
{"formula": "Sc4CoGe8", "space_group": "Pmm2", "property": "orbital make-up of the electronic states", "method": {"name": "r²SCAN, with Löwdin's projections of the states", "program": "our DFT code", "known_error": "In our tests on 61 crystals, our DFT code and VASP agreed within 0.05 eV on a centre and 1 point on a share nine times in ten, but another choice of orbitals often changes a share by 10 to 60% of itself, and typically moves a centre by 0.1 eV, or by 0.3 for an early metal's d and 0.7 for a metal's p."}, "notes": ["Our DFT code projects the states on free atoms' orbitals, made orthogonal by Löwdin's method, and our own script averages over energy, so counts and shares are approximate.", "A shell's centre is the mean energy of the middle 80% of its filled states, over all its element's atoms, and its marks are the means around their 10% and 90% points. Its count includes its share of the bonds, so a formally empty shell has one too.", "Energies are from the Fermi level, and states are counted down to −12 eV, or −17 for Sc 3d, Ge 4s and Ge 4p. A shell may have gaps between its marks, so its centre is a mean and needn't be a level. Weight in a distant band can pull a mark far out, and the centre too.", "Densities of states are of both spins, and are converged to about 5%, except beside narrow peaks and in dips. Those at the Fermi level are averaged over about 0.1 eV, so beside a steep edge they take in its tail.", "The rest of the states lies in shells that aren't named, such as most elements' outer s, or in no orbital, as between the atoms. Most metals' empty p shells aren't projected on, so their neighbours' counts and shares take in part of that weight.", "The d shell of Sc is wide enough to take in part of the neighbours' states, so its weight in the filled states and at the Fermi level can be too high.", "The remaining notes are on the crystal's structure and ground state.", "r²SCAN puts the magnetic metals Cr, Fe and Co too low in energy beside many of their compounds, so one that has been made can seem unstable, most of all where that element is among its competing phases."], "structure": {"cell": {"a": 3.853, "b": 3.924, "c": 15.252}, "sites": [["Sc", "1a", 0, 0, 0], ["Sc", "1b", 0, 0.5, 0.4931], ["Sc", "1c", 0.5, 0, 0.2043], ["Sc", "1d", 0.5, 0.5, 0.7043], ["Co", "1a", 0, 0, 0.7886], ["Ge", "1a", 0, 0, 0.3495], ["Ge", "1a", 0, 0, 0.642], ["Ge", "1b", 0, 0.5, 0.1592], ["Ge", "1b", 0, 0.5, 0.8638], ["Ge", "1c", 0.5, 0, 0.5349], ["Ge", "1c", 0.5, 0, 0.8654], ["Ge", "1d", 0.5, 0.5, 0.0488], ["Ge", "1d", 0.5, 0.5, 0.3468]], "relaxed_in": "r²SCAN", "starting_structure": "a calculated one from the Alexandria database"}, "values": {"filled_shells": {"Sc 3d": {"electrons_per_atom": 1.9, "centre_eV": -2.0, "lower_mark_eV": -6.9, "upper_mark_eV": -0.3}, "Co 3d": {"electrons_per_atom": 8.1, "centre_eV": -1.92, "lower_mark_eV": -4.0, "upper_mark_eV": -0.5}, "Ge 4s": {"electrons_per_atom": 1.4, "centre_eV": -8.58, "lower_mark_eV": -11.4, "upper_mark_eV": -3.7}, "Ge 4p": {"electrons_per_atom": 2.8, "centre_eV": -3.27, "lower_mark_eV": -8.1, "upper_mark_eV": -0.8}}, "states_at_the_fermi_level_per_eV_per_atom": 0.41, "mean_states_per_eV_per_atom_in_ranges_from_the_fermi_level": {"−1.5 to 0 eV": 0.63, "−0.3 to 0 eV": 0.5, "0 to 0.3 eV": 0.32, "0 to 1.5 eV": 0.33}, "shares_at_the_fermi_level_percent": {"Sc 3d": 38, "Ge 4p": 37, "Co 3d": 17, "Ge 4s": 5, "the rest": 3}, "states_at_the_fermi_level_per_eV_per_atom_of_its_element": {"Sc 3d": 0.52, "Co 3d": 0.91, "Ge 4s": 0.031, "Ge 4p": 0.25}}, "ground_state": {"method": "r²SCAN", "program": "our DFT code", "energy_above_hull_meV_per_atom": 39, "magnetic_order": "none"}, "notes_on_the_results": {"notes": ["Within 1.5 eV of the Fermi level the density of states, per eV and atom and averaged over about 0.1 eV, is highest (0.79) at the lower end of that range. Within 1.5 eV of the Fermi level it is lowest (0.21) at +1.10 eV."]}, "run_times": {"this_property": ["Our DFT code, r²SCAN single point with density of states (13 atoms, 243 k-points, 1,445-point k-mesh for the density of states): 66 s on 16 vCPUs (AMD EPYC)."]}}